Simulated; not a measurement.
{"formula": "Mn5Ga2Al", "space_group": "I4/mmm", "property": "magnetic ground state among collinear orders", "method": {"name": "r²SCAN", "program": "dft", "known_error": "On metals of V to Ni other than oxides and halides in our tests, it told rightly whether a magnet has a net moment or is an antiferromagnet in 82 of 96, made strong magnets' net moments 14% too large on average, and gave moments to 13 of 22 that have no magnetic order. Its competing phases and elements may have used any of our builds. Put on one zero, their energies agreed within 0.13 meV per atom in nine of ten, but about one magnetic run in fifty ended in another state."}, "notes": ["The moments are spins alone, and a site's is that within a sphere whose radius is about 0.4 of its atom's shortest bond.", "A label such as Mn1 counts that element's sites, in the structure's order.", "Plain r²SCAN's moments in the antiferromagnetic metals that we tested were about right where the measured ones are large, but 1 to 2 μB too high where those are about 2 μB or less. Plain r²SCAN also gives moments, small or large, to many metals that have no magnetic order.", "r²SCAN's large moments on Mn made several metals' volumes over 5% too large in our tests."], "caution": "Some of these results are doubtful; see the notes after them.", "structure": {"cell": {"a": 3.949, "c": 14.4}, "sites": [["Mn", "2a", 0, 0, 0], ["Mn", "8g", 0, 0.5, 0.1267], ["Ga", "4e", 0, 0, 0.2493], ["Al", "2b", 0, 0, 0.5]], "relaxed_in": "r²SCAN", "starting_structure": "a calculated one from the Alexandria database"}, "values": {"magnetic_order": "antiferromagnetic", "kind_of_order_is_decided_in_this_method": true, "net_moment_μB_per_formula_unit": 0.0, "site_moments_μB": {"Mn1": [3.81, -3.81], "Mn2": [3.33, -3.33], "Al": [0.12, -0.12]}, "list_of_orders": [{"order": "the ground state's order (spins opposed in all of the Mn1–Mn2 pairs at 2.69 Å, none of the Mn2–Mn2 pairs at 2.79 Å and all at 3.55 Å)", "energy_meV_per_magnetic_atom": -81}, {"order": "spins opposed in half of the Mn1–Mn2 pairs at 2.69 Å, none of the Mn2–Mn2 pairs at 2.79 Å and all at 3.55 Å", "energy_meV_per_magnetic_atom": -54}, {"order": "spins opposed in all of the Mn1–Mn2 pairs at 2.69 Å, none of the Mn2–Mn2 pairs at 2.79 Å and none at 3.55 Å", "energy_meV_per_magnetic_atom": -34}, {"order": "parallel spins", "energy_meV_per_magnetic_atom": 0}]}, "ground_state": {"method": "r²SCAN", "program": "dft", "energy_above_hull_meV_per_atom": 29}, "notes_on_the_results": {"notes": ["By their coarse meshes of k-points, the list's energies can be several meV off.", "Spins are opposed in all of the Mn1–Mn2 pairs at 2.69 Å and in none of the Mn2–Mn2 pairs at 2.79 Å. The spins form alternating (001) layers, 1.8 to 3.6 Å apart.", "This is the lowest state found from 20 collinear starts. The list's distances and energies, per Mn, are from rougher runs with fewer k-points, on one structure close to the final one. With the two compared states relaxed and with the full k-points, this state lies 67 meV per Mn below parallel spins. The list leaves out further states, from +13.2 up."]}}